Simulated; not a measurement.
{"formula": "Cs2PuAs2O6", "space_group": "C2/m", "property": "relaxed structure and formation energy", "method": {"name": "r²SCAN+rVV10", "program": "dft", "known_error": "On compounds of Pa to Cm in our tests, with or without rVV10, it missed over 50 measured formation enthalpies by 0.07 to 0.08 eV per atom and 147 volumes by 2.2% on average."}, "notes": ["A learned potential took the relaxation's first steps, and DFT finished it. No distortion of lower symmetry was looked for, except any that an order of spins or orbitals brings, so the crystal may be unstable against one.", "The values with spin–orbit coupling rest on a further run, with no atom moved and the spins started along c. All the others leave it out. With Pa to Cm we haven't tested the coupling's effect on the formation energy against measurement, and it can differ much between functionals and between programs.", "The hull is built from a list of measured and predicted phases of these elements, in the same method. Most of those were relaxed by a learned potential and then loosely by DFT, which in a few left the potential's cell as it was.", "In our tests the cohesive energies of Th to Cm missed by up to 1 eV per atom.", "The density takes Pu's mass number as 244.", "A label such as O1 counts that element's sites, in the structure's order.", "Our list of phases has no other structure of this formula, so none was compared.", "A partly filled 5f shell has several states in r²SCAN, and a calculation can end in one that is up to 0.1 eV per atom above the lowest, with another gap and another ranking of the magnetic orders.", "The moments on plutonium are the spins alone, without the orbital moment, which opposes the spin and is usually as large or larger. The real moments on plutonium, and their order, may be quite different, or they may vanish.", "Plutonium has no stable isotope, so this crystal is radioactive.", "Its gap is called direct or indirect in the zone of the magnetic cell, which is twice as large as the crystal's primitive cell and folds its bands. r²SCAN puts the filled 5f levels of plutonium too high and the empty ones too low, so the real gap may be much wider than r²SCAN's, as it was by 1.5 to 2 eV in our tests of three dioxides.", "With spin–orbit coupling a gap in r²SCAN+rVV10 is usually too narrow, so it needn't be nearer the real one than the gap without.", "r²SCAN+rVV10 can choose the wrong magnetic order, or give one to a crystal that really has none."], "caution": "Some of these results are doubtful; see the notes after them.", "structure": {"cell": {"a": 10.482, "b": 6.053, "c": 8.9, "beta": 127.01}, "sites": [["Cs", "4i", 0.2073, 0, 0.7499], ["Pu", "2a", 0, 0, 0], ["As", "4i", 0.4758, 0, 0.2761], ["O", "4i", 0.2659, 0, 0.1568], ["O", "8j", 0.0016, 0.2718, 0.8306]], "relaxed_in": "r²SCAN+rVV10", "before_relaxation": {"source": "a calculated one from the Alexandria database", "space_group": "C2/m", "cell": {"a": 10.609, "b": 6.11, "c": 9.18, "beta": 120.74}, "sites": [["Cs", "4i", 0.2264, 0, 0.757], ["Pu", "2a", 0, 0, 0], ["As", "4i", 0.4442, 0, 0.2499], ["O", "4i", 0.2471, 0, 0.149], ["O", "8j", 0.0199, 0.2682, 0.8457]]}}, "values": {"formation_energy_eV_per_atom": -2.121, "energy_above_hull_meV_per_atom": 84, "cohesive_energy_eV_per_atom": 4.71, "band_gap_eV": 1.14, "gap_is_direct": false, "least_direct_gap_eV": 1.21, "density_g_per_cm3": 5.57, "volume_Å3_per_atom": 20.49, "magnetic_order": "antiferromagnetic", "kind_of_order_is_decided_in_this_method": false, "net_moment_μB_per_formula_unit": 0.0, "formation_energy_with_spin_orbit_eV_per_atom": -2.132, "band_gap_with_spin_orbit_eV": 0.99, "dimensions_of_bonding": 2, "is_polar": false, "nearest_neighbours_Å": {"As–O": 1.77, "Pu–O": 2.24, "Cs–O": 3.05}, "neighbours": {"Cs": "9 O at 3.05 to 3.38 Å and 3 As (1 at 3.47 and 2 at 3.52 Å) [1 more As at 3.74 Å]", "Pu": "6 O at 2.24 Å [PuO₆ octahedron, angles 85 to 95°]", "As": "3 O (2 at 1.77 and 1 at 1.78 Å) and 3 Cs (1 at 3.47 and 2 at 3.52 Å)", "O1": "1 As at 1.78 Å, 1 Pu at 2.24 Å and 3 Cs (2 at 3.11 and 1 at 3.29 Å)", "O2": "1 As at 1.77 Å, 1 Pu at 2.24 Å and 3 Cs (1 at 3.05, 1 at 3.12 and 1 at 3.38 Å)"}, "shortest_distances_of_other_pairs_Å": {"Cs–Pu": 3.91, "Cs–Cs": 3.92}, "lowest_mixture_of_other_formulas": [{"formula": "CsAsO2", "space_group": "Pbcm", "share_of_atoms": 0.727, "formation_energy_eV_per_atom": -1.671, "structure_is_by_analogy": true}, {"formula": "PuO2", "space_group": "Fm-3m", "share_of_atoms": 0.273, "formation_energy_eV_per_atom": -3.627, "structure_is_from": "the Materials Project"}], "energy_above_that_mixture_meV_per_atom": 84}, "notes_on_the_results": {"notes": ["Through its 6 O, Pu shares corners with 6 As. Through its 3 O, As shares corners with 3 Pu. That count leaves out Cs.", "The strongest bonds, judged by their lengths, form layers, and the shortest contact between those is As–As at 3.70 Å.", "The formation energy is relative to bcc Cs, distorted δ-Pu (not its usual form, antiferromagnetic in r²SCAN+rVV10, unlike the real metal), grey As and O₂ molecules.", "The magnetic order is undecided, since the lowest states are too close to rank with confidence.", "The gap depends on the order: in r²SCAN+rVV10 and on the same k-points, another state, with a net moment of 4.0 μB per formula unit, has a gap that is 0.06 eV narrower."]}, "run_times": {"relaxation_and_ground_state": ["The learned potential PET-OMat, first guess at the structure, which DFT may not use (11 atoms): 13 s on 4 vCPUs (AMD EPYC).", "r²SCAN+rVV10 single point, 4 runs (11 atoms, 48 k-points, spin-polarised): from 51 s (light settings) to 2.2 min on 4 vCPUs (Intel Xeon), summing to 5.0 min.", "r²SCAN+rVV10 single point, 15 runs (spin-polarised): from 12 s (22 atoms, 24 k-points, light settings) to 3.6 min (22 atoms, 108 k-points) on 16 vCPUs, summing to 17 min.", "r²SCAN+rVV10 relaxation, 5 runs (spin-polarised): from 24 s (11 atoms, 48 k-points, 2 steps) to 8.4 min (22 atoms, 24 k-points, 11 steps) on 16 vCPUs, summing to 14 min.", "r²SCAN+rVV10 single point with band energies, 3 runs (22 atoms, spin-polarised): from 25 s (16 k-points, bands at 10 k-points) to 3.3 min (108 k-points, bands at 27 k-points) on 16 vCPUs, summing to 5.6 min.", "r²SCAN+rVV10+SOC single point with band energies, 2 runs (22 atoms, 16 k-points): 2.1 min (bands at 10 k-points) and 31 min (with a search for the band edges over many further k-points) on 16 vCPUs.", "Together these used 19 vCPU-hours."]}}